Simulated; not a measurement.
{"formula": "Ti4MoC4", "space_group": "I4/m", "property": "surface energy and work function", "of": {"face": "(1 0 1)", "termination": "Ti, with C at 0.34 Å and Ti at 0.74 Å beneath it as cut"}, "method": {"name": "r²SCAN on a slab", "program": "dft", "known_error": "In our r²SCAN tests, work functions were 0.2 eV too low on average and up to 0.7 (37 faces of 16 crystals), and five elements' mean surface energies within 21% of measurement; compounds' are untested."}, "notes": ["The surface stress is rough: in our test on one face of a metal, it went from 0.8 to 1.9 N/m with the mesh and the thickness.", "The cut breaks 32.8 Ti–Ti (2.97 to 3.17 Å), 21.9 Ti–C (2.17 to 2.21 Å) and 14.6 Ti–Mo (3.12 Å) bonds per nm², for the two new faces together.", "The slab is bare and stoichiometric. A learned potential (PET-OMat) chose its cut and starting positions, from which r²SCAN relaxed it. A reconstruction may have been missed, and no other thickness was tried."], "structure": {"cell": {"a": 6.803, "c": 4.342}, "sites": [["Ti", "8h", 0.189, 0.3909, 0], ["Mo", "2a", 0, 0, 0], ["C", "8h", 0.0979, 0.7023, 0]], "relaxed_in": "r²SCAN", "starting_structure": "a calculated one from the Alexandria database", "slab": {"atoms": 27, "thickness_A": 11.0, "surface_cell": {"a": 5.28, "b": 5.28, "gamma": 80.3}}}, "values": {"surface_energy_J_per_m2": 2.66, "work_function_eV": 2.99, "tensile_surface_stress_averaged_over_directions_N_per_m": 0.5, "outer_atoms_move_out_from_slab_middle_A": {"Ti": -0.16}}, "ground_state": {"method": "r²SCAN", "program": "dft", "energy_above_hull_meV_per_atom": 66, "magnetic_order": "none"}, "run_times": {"this_property": ["The learned potential PET-OMat, first guess at the structure, which DFT may not use (9 atoms): 11 s on 4 vCPUs (AMD EPYC).", "The learned potential PET-OMat, screening and relaxations of candidate slabs, 3 runs (at most 112 atoms): from 38 s (1 face) to 2.8 min (14 faces) on 16 vCPUs (AMD EPYC), summing to 4.5 min.", "r²SCAN relaxation in a fixed cell (45 atoms, 36 k-points, cell with vacuum, 7 steps): 63 s on 4 vCPUs (Intel Xeon 6975P-C).", "r²SCAN relaxation in a fixed cell, 3 runs (cell with vacuum): from 31 s (27 atoms, 49 k-points, 5 steps) to 94 s (54 atoms, 35 k-points, 6 steps) on 16 vCPUs (AMD EPYC), summing to 2.8 min.", "r²SCAN single point, 2 runs: 41 s (9 atoms, 1,920 k-points) and 55 s (45 atoms, 64 k-points, cell with vacuum) on 4 vCPUs.", "r²SCAN single point, 6 runs: from 24 s (9 atoms, 2,178 k-points) to 79 s (54 atoms, 77 k-points, cell with vacuum) on 16 vCPUs (AMD EPYC), summing to 4.5 min.", "Together these used 3.3 vCPU-hours.", "These runs were for 4 cuts of its faces together."]}}